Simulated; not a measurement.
{"series": "Core levels after adsorption of NH on bare silicides and aluminides", "what_changes": "the compound", "about": "These values are gathered from the members' own records, and the series may have further members that aren't given here. A pair of members is compared in the methods that have both. The methods disagree on it if two put it in opposite orders, each by more than any stated margin, and it's otherwise too close to tell if one is within that margin. Signs are counted likewise. A percentage is null where the mean size is within the margin. Agreement between methods doesn't show that they're right.", "quantities": [{"quantity": "N 1s binding energy from the Fermi level, in eV", "methods_and_checks": ["Plane-wave PAW DFT in VASP 6.6.1, as the difference of total energies with and without a core hole, corrected on a surface for the hole's periodic images. Each functional takes the same structure, which r²SCAN+rVV10 in our DFT code relaxed, mostly from a learned potential's proposal. Each element's binding energies are tied to one measured line, so the functionals' agreement on their size shows little, and it's their changes between members that test them. The runs have a frozen core, and on our test molecules r²SCAN's 2p shifts of Al, Si, P and S were on average 6 to 7% larger than all-electron PySCF's, by up to 0.6 eV, and some metals' were off by as large a share or more. A small shift whose initial- and final-state parts nearly cancel can be off by a larger one. A member with unlike atoms of an element gives the sort that its note names. Unless the quantity names an element, that atom can be of another element from one member to the next, as the one that binds comes first. Outside metals each face has its own zero, its vacuum level, so a change of binding energy between faces includes that of their potentials, and spectra wouldn't show it as it stands. Members can differ in their site and coverage, and their own records have the known errors."], "members": [{"member": "bare C54-TiSi₂(001)", "note": "1s of N in NH, bonded to H, and to 2 Si and 2 Ti of the surface; its sort is unchecked against measurements", "r²SCAN": 398.68, "RPBE": 398.62, "PBEsol": 398.77}, {"member": "bare CoSi₂(111), ending in a Si–Co–Si trilayer", "note": "1s of N in NH, bonded to H, and to 3 Si of the surface; its sort is unchecked against measurements", "r²SCAN": 398.18, "RPBE": 398.16, "PBEsol": 398.33}, {"member": "bare NiAl(110)", "note": "1s of N in NH, bonded to H, and to 2 Al and Ni of the surface; its sort is unchecked against measurements", "r²SCAN": 396.77, "RPBE": 396.84, "PBEsol": 396.99}, {"member": "bare RuAl(110)", "note": "1s of N in NH, bonded to H, and to Al and 2 Ru of the surface; its sort is unchecked against measurements", "r²SCAN": 397.1, "RPBE": 397.2, "PBEsol": 397.35}], "agreement": {"margin": 0.1, "all methods": {"on_each_member's_sign": {"agree": 4, "disagree": 0}, "on_each_pair's_order": {"agree": 6, "disagree": 0}}, "RPBE against r²SCAN": {"on_each_member's_sign": {"agree": 4, "disagree": 0}, "on_each_pair's_order": {"agree": 6, "disagree": 0}, "mean_difference": 0.0225, "mean_absolute_difference_as_percent_of_the_mean_size": 0.0, "mean_absolute_difference_in_changes_between_members_as_percent_of_their_mean_size": 8.4}, "PBEsol against r²SCAN": {"on_each_member's_sign": {"agree": 4, "disagree": 0}, "on_each_pair's_order": {"agree": 6, "disagree": 0}, "mean_difference": 0.177, "mean_absolute_difference_as_percent_of_the_mean_size": 0.0, "mean_absolute_difference_in_changes_between_members_as_percent_of_their_mean_size": 8.1}}}, {"quantity": "shift from the substrate's own line, of a surface atom that the species has changed, in eV", "methods_and_checks": ["Plane-wave PAW DFT in VASP 6.6.1, as the difference of total energies with and without a core hole, corrected on a surface for the hole's periodic images. Each functional takes the same structure, which r²SCAN+rVV10 in our DFT code relaxed, mostly from a learned potential's proposal. Each element's binding energies are tied to one measured line, so the functionals' agreement on their size shows little, and it's their changes between members that test them. The runs have a frozen core, and on our test molecules r²SCAN's 2p shifts of Al, Si, P and S were on average 6 to 7% larger than all-electron PySCF's, by up to 0.6 eV, and some metals' were off by as large a share or more. A small shift whose initial- and final-state parts nearly cancel can be off by a larger one. A member with unlike atoms of an element gives the sort that its note names. Unless the quantity names an element, that atom can be of another element from one member to the next, as the one that binds comes first. Outside metals each face has its own zero, its vacuum level, so a change of binding energy between faces includes that of their potentials, and spectra wouldn't show it as it stands. Members can differ in their site and coverage, and their own records have the known errors."], "members": [{"member": "bare C54-TiSi₂(001)", "note": "2p3/2 of surface Ti bonded to 7 Si, and to N of the species; its sort is unchecked against measurements", "r²SCAN": 0.39, "RPBE": 0.36, "PBEsol": 0.37}, {"member": "bare CoSi₂(111), ending in a Si–Co–Si trilayer", "note": "2p3/2 of surface Si bonded to 2 Co and 2 Si, and to N of the species; its sort is unchecked against measurements", "r²SCAN": 0.01, "RPBE": 0.0, "PBEsol": 0.05}, {"member": "bare NiAl(110)", "note": "2p3/2 of surface Ni bonded to 6 Al and 4 Ni, and to N of the species; its sort is unchecked against measurements", "r²SCAN": -0.21, "RPBE": -0.23, "PBEsol": -0.23}, {"member": "bare RuAl(110)", "note": "3d5/2 of surface Ru bonded to 6 Al and 4 Ru, and to N of the species; its sort is unchecked against measurements", "r²SCAN": 0.37, "RPBE": 0.34, "PBEsol": 0.34}], "agreement": {"margin": 0.1, "all methods": {"on_each_member's_sign": {"agree": 3, "disagree": 0, "too_close_to_tell": 1}, "on_each_pair's_order": {"agree": 5, "disagree": 0, "too_close_to_tell": 1}}, "RPBE against r²SCAN": {"on_each_member's_sign": {"agree": 3, "disagree": 0, "too_close_to_tell": 1}, "on_each_pair's_order": {"agree": 5, "disagree": 0, "too_close_to_tell": 1}, "mean_difference": -0.0225, "mean_absolute_difference_as_percent_of_the_mean_size": 9.2, "mean_absolute_difference_in_changes_between_members_as_percent_of_their_mean_size": 3.2}, "PBEsol against r²SCAN": {"on_each_member's_sign": {"agree": 3, "disagree": 0, "too_close_to_tell": 1}, "on_each_pair's_order": {"agree": 5, "disagree": 0, "too_close_to_tell": 1}, "mean_difference": -0.0075, "mean_absolute_difference_as_percent_of_the_mean_size": 11.2, "mean_absolute_difference_in_changes_between_members_as_percent_of_their_mean_size": 9.7}}}]}